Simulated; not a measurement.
{"formula": "SrAu2As4", "space_group": "Fddd", "property": "relaxed structure and formation energy", "method": {"name": "r²SCAN+rVV10", "program": "dft"}, "notes": ["A learned potential took the relaxation's first steps, and DFT finished it. No distortion of lower symmetry was looked for, except any that an order of spins or orbitals brings, so the crystal may be unstable against one.", "The values with spin–orbit coupling rest on a further run, with no atom moved. All the others leave it out.", "The hull is built from a list of measured and predicted phases of these elements, in the same method. Most of those were relaxed by a learned potential and then loosely by DFT, which in a few left the potential's cell as it was.", "In our tests the cohesive energies of 22 transition metals missed by 0.4 eV per atom on average, and a compound carries its elements' errors in proportion.", "The formation energy is relative to fcc Sr (ferromagnetic in r²SCAN+rVV10, unlike the real metal; the moments lower that metal by about 8 meV per Sr atom), fcc Au and grey As.", "Our list of phases has no other structure of this formula, so none was compared."], "caution": "Some of these results are doubtful; see the notes after them.", "values": {"formation_energy_eV_per_atom": -0.416, "energy_above_hull_meV_per_atom": 44, "cohesive_energy_eV_per_atom": 3.53, "band_gap_eV": 0.0, "states_at_fermi_level_per_eV_per_atom": 0.02, "unenhanced_sommerfeld_coefficient_mJ_per_K2_per_mol_of_atoms": 0.06, "density_g_per_cm3": 7.64, "volume_Å3_per_atom": 24.26, "magnetic_order": "none", "formation_energy_with_spin_orbit_eV_per_atom": -0.41, "band_gap_with_spin_orbit_eV": 0.0, "states_at_fermi_level_with_spin_orbit_per_eV_per_atom": 0.014, "dimensions_of_bonding": 3, "is_polar": false, "nearest_neighbours_Å": {"As–As": 2.44, "Au–As": 2.45, "Sr–As": 3.31}, "neighbours": {"Sr": "4 As at 3.31 Å [SrAs₄, with angles of 74, 121 and 140°; 4 more As at 4.00 Å]", "Au": "2 As at 2.45 Å (176° apart) [6 more As at 3.65 to 3.74 Å]", "As": "2 As at 2.44 and 2.47 Å, 1 Au at 2.45 Å and 1 Sr at 3.31 Å"}, "shortest_distances_of_other_pairs_Å": {"Sr–Au": 3.33, "Au–Au": 3.61}, "lowest_mixture_of_other_formulas": [{"formula": "AuAs2", "space_group": "C2/c", "share_of_atoms": 0.429, "formation_energy_eV_per_atom": -0.02, "structure_is_by_analogy": true}, {"formula": "SrAuAs", "space_group": "P6_3/mmc", "share_of_atoms": 0.429, "formation_energy_eV_per_atom": -1.053, "structure_is_from": "the Materials Project"}, {"formula": "As", "share_of_atoms": 0.143}], "energy_above_that_mixture_meV_per_atom": 44}, "structure": {"origin_choice": 2, "cell": {"a": 6.34, "b": 9.477, "c": 22.611}, "sites": [["Sr", "8a", 0.125, 0.125, 0.125], ["Au", "16g", 0.125, 0.125, 0.2989], ["As", "32h", 0.0426, 0.0067, 0.5526]], "relaxed_in": "r²SCAN+rVV10", "before_relaxation": {"source": "a calculated one, made by putting other elements into a structure from the Materials Project or the Crystallography Open Database and relaxing it with the learned potential PET-OMat", "space_group": "Fddd", "origin_choice": 2, "cell": {"a": 6.228, "b": 9.889, "c": 23.359}, "sites": [["Sr", "8a", 0.125, 0.125, 0.125], ["Au", "16g", 0.125, 0.125, 0.3006], ["As", "32h", 0.0403, 0.0093, 0.5522]]}}, "notes_on_the_results": {"notes": ["The states at the Fermi level are averaged over about 0.1 eV. Its bands overlap so little that this average may be what gives it most of them, so they and the Sommerfeld coefficient are only rough.", "No moments survive from a start with parallel spins.", "It has no gap, as the valence and conduction bands overlap, by at least 0.05 eV.", "With spin–orbit coupling any gap is at most 0.01 eV.", "Its bands, in r²SCAN+rVV10, touch or overlap only slightly, and that functional can close a real gap."], "on_the_method": {"known_error": "On compounds with a large volume per atom in our tests, it missed measured formation enthalpies by 0.06 eV per atom and volumes by 1.7% on average. Its competing phases and elements may have used any of our builds. Put on one zero, their energies agreed within 0.13 meV per atom in nine of ten, but about one magnetic run in fifty ended in another state."}}, "run_times": {"relaxation_and_ground_state": ["The learned potential PET-MAD, first guess at the structure, which DFT may not use (14 atoms): 11 s on 4 vCPUs (Intel Xeon).", "r²SCAN+rVV10 single point, 3 runs (14 atoms): from 15 s (96 k-points, light settings) to 24 s (24 k-points, spin-polarised) on 4 vCPUs, summing to 58 s.", "r²SCAN+rVV10 single point, 2 runs (14 atoms): 7 s (96 k-points, spin-polarised, light settings) and 22 s (297 k-points) on 16 vCPUs.", "r²SCAN+rVV10 relaxation (14 atoms, 135 k-points, 8 steps): 22 s on 16 vCPUs (Intel Xeon).", "r²SCAN+rVV10 single point with band energies, 3 runs (14 atoms, 147 k-points): from 12 s (bands at 14 k-points) to 91 s (bands at 386 k-points) on 16 vCPUs (Intel Xeon), summing to 2.3 min.", "r²SCAN+rVV10 single point with density of states (14 atoms, 75 k-points, 600-point k-mesh for the density of states): 28 s on 16 vCPUs (Intel Xeon).", "r²SCAN+rVV10+SOC single point with density of states (14 atoms, 75 k-points, 600-point k-mesh for the density of states): 7.7 min on 16 vCPUs (Intel Xeon).", "r²SCAN+rVV10+SOC single point with band energies (14 atoms, 75 k-points, bands at 11 k-points): 19 s on 16 vCPUs (AMD EPYC).", "Together these used 3.2 vCPU-hours."]}}